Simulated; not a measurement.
{"material": "5 layers of BN, stacked as Ab Ca Bc Cb Bc", "series": ["5 layers of BN: the stacking changes"], "method": "Plane-wave PAW DFT in VASP, with static nuclei and a dipole correction, for a free-standing stack. It's relaxed in r²SCAN+rVV10 at 550 eV and 15×15 k-points, and again in each of rev-vdW-DF2, optB86b-vdW and LDA, on that method's own lattice. The lattice is the lone layer's. HSE06-D3(BJ) gives single points on the r²SCAN+rVV10 structures, at 450 eV and 12×12 k-points. Levels are generalised Kohn–Sham ones, on the mesh and the lines of symmetry, or for HSE06 on its mesh and at the main method's edges and valleys. Spin–orbit coupling is left out unless it's named, and starts with spin were tried in r²SCAN+rVV10. Each layer's type of structure is assumed, and it may never have been made in that form. The stacking is chosen, and keeps its threefold symmetry. It needn't be the lowest. The FFT grids are set by hand, so that compared runs share them, and VASP warns wherever one is under its accurate size.", "definitions": "A stacking's letters are its planes' sites from the bottom, with capitals for the anions and a space between layers. Two layers are parallel if the sites run the same way from the first plane of each to its second. The binding energy is against the layers alone on the same lattice, per area of one interface, and a spacing is between the facing planes of atoms. The potential's step is the electrostatic potential in the vacuum above less that below, and so is positive where the dipole points up. An electron's vacuum level is that much higher below than above. The polarisation is the dipole per area, which is ε₀ times the step. The moved electrons are those that cross the middle of a gap as the layers are put together.", "known_errors": ["Against measurements, r²SCAN+rVV10's mean absolute error, as a share of their mean, is 16% for the steps of BN's and four dichalcogenides' parallel stacks of 2 to 6 layers (chiefly Wang et al., arXiv:2108.07659, and Cao et al., arXiv:2407.20303; 14 values, mostly too low; 18% in changes between like cases, with 13 of 16 the right way; mark met); 0.3% for hexagonal layers' lattice constants, against their bulk crystals' (11 values, mostly too high; 2.2% in changes between like cases, with 53 of 53 the right way; mark met); 1.6% for the distances between layers' middles, against their bulk crystals' (13 values, mostly too high; 3.4% in changes between like cases, with 67 of 67 the right way; mark met). The marks are our own, and were set beforehand.", "r²SCAN+rVV10's steps are 10% off measured ones in bilayers and 20% in thicker stacks, for BN and dichalcogenides. It puts MoS₂'s above those of WS₂, MoSe₂ and WSe₂, where the one study of all four puts it lowest.", "The LDA has no long-range dispersion. Its binding energies in an early sample of bilayers differ from r²SCAN+rVV10's by 34% (144 cases, mostly below, and 50% at worst).", "Band edges and gaps weren't checked against measurements. These methods' gaps, HSE06's included, are usually under a free layer's quasiparticle gap."], "layers": [{"layer": "BN", "structure": "a flat honeycomb", "r²SCAN+rVV10": {"own_lattice_constant_A": 2.498, "strain_percent": 0.0, "size_of_its_own_step_V": 0.0}}], "each_layer_against_the_one_below": ["parallel", "parallel", "antiparallel", "antiparallel"], "lattice_constant_A": {"r²SCAN+rVV10": 2.498, "rev-vdW-DF2": 2.509, "optB86b-vdW": 2.51, "LDA": 2.489}, "binding_energy_meV_per_A2": {"r²SCAN+rVV10": 21.45, "LDA": 10.17}, "spacings_from_the_bottom_A": {"r²SCAN+rVV10": [3.277, 3.261, 3.269, 3.285], "rev-vdW-DF2": [3.271, 3.258, 3.271, 3.284], "optB86b-vdW": [3.258, 3.247, 3.259, 3.27], "LDA": [3.228, 3.229, 3.247, 3.247]}, "potential's_step_mV": {"r²SCAN+rVV10": -244.8, "rev-vdW-DF2": -280.0, "optB86b-vdW": -289.0, "LDA": -298.7, "HSE06-D3(BJ)": -232.1}, "methods_agree_on_its_sign": "yes", "polarisation_pC_per_m": {"r²SCAN+rVV10": -2.168, "rev-vdW-DF2": -2.479, "optB86b-vdW": -2.559, "LDA": -2.645, "HSE06-D3(BJ)": -2.055}, "rise_of_the_mean_potential_at_the_atoms_from_each_layer_to_the_next_mV": {"r²SCAN+rVV10": [-93.9, -119.3, -2.7, -26.3], "rev-vdW-DF2": [-108.2, -137.0, -3.7, -28.7], "rev-vdW-DF2 with spin–orbit coupling": [-108.2, -137.0, -3.7, -28.6], "optB86b-vdW": [-117.8, -141.3, -3.3, -23.8], "LDA": [-131.2, -145.3, -2.6, -17.0], "HSE06": [-91.2, -114.5, -2.2, -21.7]}, "electrons_moved_up_across_each_gap_1e12_per_cm2": {"r²SCAN+rVV10": [2.94, 3.22, -0.01, 0.17]}, "gap_eV": {"r²SCAN+rVV10": 4.798, "rev-vdW-DF2": 4.162, "rev-vdW-DF2 with spin–orbit coupling": 4.162, "optB86b-vdW": 4.172, "LDA": 4.028, "HSE06": 5.535}, "valence_and_conduction_edges_against_the_vacuum_above_eV": {"r²SCAN+rVV10": [-6.091, -1.293], "rev-vdW-DF2": [-6.036, -1.874], "rev-vdW-DF2 with spin–orbit coupling": [-6.036, -1.874], "optB86b-vdW": [-6.004, -1.832], "LDA": [-6.126, -2.097], "HSE06": [-6.623, -1.087]}, "their_places": {"r²SCAN+rVV10": ["0.93 of the way from Γ to K, with 0%, 1%, 21%, 44% and 34% on the layers from the bottom", "M, with 28%, 34%, 25%, 11% and 2% on the layers from the bottom"], "rev-vdW-DF2 with spin–orbit coupling": ["0.93 of the way from Γ to K, with 0%, 1%, 19%, 44% and 36% on the layers from the bottom", "M, with 31%, 34%, 23%, 10% and 2% on the layers from the bottom"], "HSE06": ["0.93 of the way from Γ to K, with 0%, 1%, 21%, 44% and 33% on the layers from the bottom", "M, with 27%, 33%, 26%, 12% and 2% on the layers from the bottom"]}, "r²SCAN+rVV10_structure": {"cell_A": [[2.1632, -1.2489, 0.0], [2.1632, 1.2489, 0.0], [0.0, 0.0, 27.0]], "fractional_positions": {"N": "0.0000 0.0000 0.2576; 0.6667 0.6667 0.3790; 0.3333 0.3333 0.4998; 0.6667 0.6667 0.6209; 0.3333 0.3333 0.7426", "B": "0.3333 0.3333 0.2577; 0.0000 0.0000 0.3790; 0.6667 0.6667 0.4998; 0.3333 0.3333 0.6209; 0.6667 0.6667 0.7425"}}, "run_times": ["r²SCAN+rVV10 relaxation in VASP, 3 runs (2 atoms): 38 to 86 s each on 8 vCPUs (AMD EPYC).", "r²SCAN+rVV10 relaxation in VASP (10 atoms): 502 s on 16 vCPUs (AMD EPYC).", "r²SCAN+rVV10 single point and bands in VASP (10 atoms): 151 s on 32 vCPUs (AMD EPYC).", "rev-vdW-DF2 relaxation in VASP, 3 runs (2 to 10 atoms): 40 to 483 s each on 8 vCPUs (AMD EPYC).", "rev-vdW-DF2 single point and bands in VASP (10 atoms): 122 s on 16 vCPUs (AMD EPYC).", "rev-vdW-DF2 single point and bands with spin–orbit coupling in VASP (10 atoms): 482 s on 32 vCPUs (AMD EPYC).", "optB86b-vdW relaxation in VASP, 3 runs (2 to 10 atoms): 53 to 759 s each on 8 vCPUs (AMD EPYC).", "optB86b-vdW single point and bands in VASP (10 atoms): 137 s on 16 vCPUs (AMD EPYC).", "LDA relaxation in VASP, 3 runs (2 to 10 atoms): 17 to 360 s each on 8 vCPUs (AMD EPYC).", "LDA single point and bands in VASP (10 atoms): 82 s on 16 vCPUs (AMD EPYC).", "r²SCAN+rVV10 single points with spin in VASP (10 atoms): 513 s on 16 vCPUs (AMD EPYC).", "r²SCAN+rVV10 single points of the layers, together and alone, in VASP (10 atoms): 369 s on 16 vCPUs (AMD EPYC).", "HSE06-D3(BJ) single point in VASP (10 atoms): 498 s on 32 vCPUs (AMD EPYC)."]}